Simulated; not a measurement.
{"formula": "Zr4NiRu", "space_group": "I422", "property": "Bader charges", "method": {"name": "r²SCAN, with Bader's analysis of the density", "program": "our DFT code", "known_error": "In our tests on over 100 crystals, our DFT code's and VASP's mean charges of an element differed by 0.01 e in the median, and by about 0.3 e at most, in perchlorates, where our DFT code's match a calculation with all the electrons."}, "notes": ["A Bader charge is not an oxidation state: in a salt it's usually smaller, and in an alloy it also counts how the atoms share the space.", "Our own script averages the atoms' charges, and gives any maximum of the density on a bond between two like atoms of a non-metal or metalloid to those atoms.", "Electrons between the atoms, as in an electride, count as an atom's unless the density has a maximum there."], "values": {"mean_charges_e": {"Zr": 0.95, "Ni": -1.67, "Ru": -2.14}, "mean_basin_volumes_Å3": {"Zr": 18.0, "Ni": 19.6, "Ru": 24.4}}, "structure": {"cell": {"a": 6.417, "c": 5.63}, "sites": [["Zr", "8j", 0.1727, 0.6727, 0.25], ["Ni", "2a", 0, 0, 0], ["Ru", "2b", 0, 0, 0.5]], "relaxed_in": "r²SCAN", "starting_structure": "a calculated one, made by putting other elements into a structure from the Materials Project or the Crystallography Open Database and relaxing it with the learned potential PET-OMat"}, "ground_state": {"method": "r²SCAN", "program": "our DFT code", "energy_above_hull_meV_per_atom": 53, "magnetic_order": "none"}, "run_times": {"this_property": ["Our DFT code, r²SCAN single point with Bader charges (6 atoms, 9×9×9 k-mesh): 21 s on 4 vCPUs (AMD EPYC)."]}}